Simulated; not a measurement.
{"formula": "Ca3MoO6", "space_group": "R-3", "property": "lattice thermal conductivity", "of": {"temperature_K": 300}, "method": {"name": "the phonons' Boltzmann equation with three-phonon, four-phonon and isotope scattering, and wave-like tunnelling between branches, on forces from r²SCAN", "program": "The DFT code, phono3py 4.13 and FourPhonon 1.3, with our own scripts for the force constants", "known_error": "In our test of r²SCAN near 300 K on 44 crystals that are bonded in three dimensions, it lay typically 13% above single crystals' measured values and 50% above polycrystals', and one in ten was off by a factor of 2."}, "notes": ["The crystal is taken as perfectly ordered, and any mixing of its elements on one kind of site, as in a solid solution, would usually lower the conductivity, and greatly if their masses differ widely.", "The conductivity is a mean over directions, for the perfect lattice as it is at 0 K, whether or not that survives to this temperature.", "The force constants were fitted to the forces in 70 randomly displaced supercells, with Born charges found by perturbation theory with r²SCAN.", "The strongest bonds set the cubic forces' share, which says little of a loosely held atom.", "The carriers' medians are weighted by the heat that each mode carries, and that of the free path needn't be the product of the other two. These medians follow whichever modes still carry the heat, so more scattering can raise them.", "Branches are counted from the lowest at each wavevector.", "The phonons' mesh has 375 wavevectors, and a listed mode's share of the heat is that of all its equivalent wavevectors together. The modes nearest Γ also stand for the longer waves that the mesh misses, so their shares, and those of the lowest frequencies, depend on the mesh.", "Tunnelling between branches is in the conductivity, and is left out of the shares of the heat and of the medians. Tunnelling isn't calculated again for any figure in grains, with one isotope or without four-phonon scattering.", "The grains' walls are taken to scatter every phonon.", "Wavevectors q are in the reciprocal axes of the conventional cell.", "The remaining notes are on the crystal's structure and ground state.", "The gap in r²SCAN is typically 20 to 30% too narrow, by our tests."], "values": {"conductivity_W_per_m_K": 6.5, "conductivity_by_axis_W_per_m_K": {"a": 6.8, "b": 6.8, "c": 6.0}, "isotopically_pure_conductivity_W_per_m_K": 6.6, "conductivity_in_100_nm_grains_W_per_m_K": 4.1, "lattice_thermal_diffusivity_mm2_per_s": 2.8, "isochoric_heat_capacity_MJ_per_m3_K": 2.35, "heat_carriers": {"median_free_path_nm": 49, "median_speed_km_per_s": 3.4, "median_lifetime_ps": 14, "percent_of_heat_capacity_that_carries_half_the_heat": 0.63}, "frequency_below_which_heat_is_carried_cm-1": {"50%": 69, "90%": 159}, "percent_of_heat_by_frequency_cm-1": {"0 to 25": 5, "25 to 50": 25, "50 to 75": 33, "75 to 100": 14, "100 to 125": 10, "125 to 150": 3, "150 to 175": 2, "175 to 200": 2, "200 to 225": 2, "over 225": 5}, "percent_of_heat_by_branch": {"1": 26, "2": 29, "3": 25, "4": 4, "5": 2, "6": 2, "7 to 60": 11}, "modes_that_carry_the_most_heat": [{"branch": 3, "at": "q = (1/5, 0, 0)", "equivalent_wavevectors": 6, "frequency_cm-1": 59, "speed_km_per_s": 7.0, "lifetime_ps": 20, "percent_of_heat": 7.6}, {"branch": 2, "at": "q = (1/5, 0, 0)", "equivalent_wavevectors": 6, "frequency_cm-1": 34, "speed_km_per_s": 4.1, "lifetime_ps": 39, "percent_of_heat": 5.1}, {"branch": 3, "at": "q = (0, 1/5, 1/5)", "equivalent_wavevectors": 6, "frequency_cm-1": 71, "speed_km_per_s": 6.7, "lifetime_ps": 16, "percent_of_heat": 4.4}, {"branch": 1, "at": "q = (1/5, 0, 0)", "equivalent_wavevectors": 6, "frequency_cm-1": 26, "speed_km_per_s": 3.2, "lifetime_ps": 50, "percent_of_heat": 3.9}, {"branch": 3, "at": "q = (1/5, 0, 1/5)", "equivalent_wavevectors": 6, "frequency_cm-1": 70, "speed_km_per_s": 6.6, "lifetime_ps": 14, "percent_of_heat": 3.7}, {"branch": 2, "at": "q = (1/5, 0, 1/5)", "equivalent_wavevectors": 6, "frequency_cm-1": 40, "speed_km_per_s": 4.0, "lifetime_ps": 29, "percent_of_heat": 2.9}, {"branch": 2, "at": "q = (0, 0, 1/5)", "equivalent_wavevectors": 2, "frequency_cm-1": 22, "speed_km_per_s": 3.5, "lifetime_ps": 100, "percent_of_heat": 2.5}, {"branch": 1, "at": "q = (0, 0, 1/5)", "equivalent_wavevectors": 2, "frequency_cm-1": 22, "speed_km_per_s": 3.5, "lifetime_ps": 100, "percent_of_heat": 2.5}], "heat_capacity_weighted_anharmonic_linewidth_percent_of_frequency": 2.0, "cubic_forces_at_classical_thermal_displacements_percent_of_harmonic": 16, "four_phonon_percent_of_heat_carrying_phonons_scattering": 3, "tunnelling_percent_of_conductivity": 8}, "structure": {"cell": {"a": 9.346, "c": 10.939}, "sites": [["Ca", "18f", 0.0422, 0.2699, 0.2047], ["Mo", "3a", 0, 0, 0], ["Mo", "3b", 0, 0, 0.5], ["O", "18f", 0.0264, 0.1776, 0.8962], ["O", "18f", 0.027, 0.1851, 0.4037]], "relaxed_in": "r²SCAN", "starting_structure": "a calculated one from the Alexandria database"}, "ground_state": {"method": "r²SCAN", "program": "dft", "energy_above_hull_meV_per_atom": 0, "magnetic_order": "none"}, "notes_on_the_results": {"notes": ["The conductivity would be 3% higher without four-phonon scattering, and unchanged in the relaxation-time approximation.", "Our own correction for the longest sound waves, which phono3py's mesh samples poorly, gives 16% of the conductivity.", "A separate calculation of its harmonic spectrum, by frozen waves, found no imaginary mode at its own wavevectors."]}, "run_times": {"this_property": ["Drawing of randomly displaced supercells: 2 s on 4 vCPUs (Intel Xeon).", "r²SCAN single point, 68 runs: from 8 s (60 atoms, 2×2×2 k-mesh) to 31 s (100 atoms, 4 k-points) on 16 vCPUs, summing to 16 min.", "r²SCAN single point, 6 runs (60 atoms, 4 k-points): 13 to 19 s each on 4 vCPUs (AMD EPYC), summing to 1.7 min.", "r²SCAN DFPT permittivity and Born charges with their ground state (20 atoms, 54 k-points, 54-point k-mesh for the density and further k-points of its own for the field's response): 13 s on 16 vCPUs (AMD EPYC).", "phono3py and FourPhonon, phonon Boltzmann transport with three-phonon scattering and randomly sampled four-phonon processes, after a fit of force constants to given forces (20 atoms, 375 three-phonon q-points): 5.7 min on 16 vCPUs (AMD EPYC).", "Together these used 5.9 vCPU-hours."]}}